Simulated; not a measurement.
{"formula": "Zn(VO)2(PO4)2", "space_group": "Fdd2", "property": "band gap", "method": {"name": "HSE06, without phonons or spin–orbit coupling", "program": "dft", "known_error": "In our tests on seven magnetic oxides of Ti or V, HSE06's gap was 0.9 to 2.2 eV wider than the measured one."}, "notes": ["The least direct gap is taken within one spin.", "HSE06's band edges were sought on its k-mesh, at points where the ground state's bands lie at or near their edges, and where its own levels pointed to a narrower gap. So a place that symmetry doesn't fix is usually taken from those bands, and is only rough.", "Excitations within a partly filled d shell can absorb light far below this gap.", "Coordinates of k are in the reciprocal axes of the conventional cell.", "The remaining notes are on the crystal's structure and ground state.", "r²SCAN+U can choose the wrong magnetic order, or give one to a crystal that really has none.", "A U can give moments to a compound with one d electron that really has none, as it does the metal SrVO₃, and VO₂, whose ions really pair."], "caution": "The crystal's structure or ground state is in some doubt; see the notes after the results.", "structure": {"cell": {"a": 11.126, "b": 15.916, "c": 7.129}, "sites": [["Zn", "8a", 0, 0, 0], ["V", "16b", 0.1091, 0.115, 0.6254], ["P", "16b", 0.0056, 0.2927, 0.5087], ["O", "16b", 0.0091, 0.4185, 1.0098], ["O", "16b", 0.0082, 0.1401, 0.8566], ["O", "16b", 0.0194, 0.339, 0.6935], ["O", "16b", 0.1136, 0.2339, 0.4686], ["O", "16b", 0.1103, 0.2625, 0.0299]], "relaxed_in": "r²SCAN+U (U = 1 eV on V)", "starting_structure": "a calculated one from the Alexandria database"}, "values": {"band_gap_eV": 3.13, "gap_type": "indirect, but nearly direct", "valence_top_at": "near k = (0, 0, 0.7)", "conduction_bottom_at": "zone-boundary point k = (0, 1, 0)", "least_direct_gap_eV": 3.15, "least_direct_gap_at": "near k = (0, 0.7, 0)", "sizes_of_the_largest_moments_within_atomic_spheres_μB": {"V": 0.73, "O": 0.1}}, "ground_state": {"method": "r²SCAN+U", "program": "dft", "energy_above_hull_meV_per_atom": 54, "band_gap_eV": 1.59, "magnetic_order": "ferromagnetic", "kind_of_order_is_decided_in_this_method": false}, "notes_on_the_results": {"notes": ["Both edges belong to the majority spin.", "The remaining notes are on the crystal's structure and ground state.", "The magnetic order is undecided, since the lowest states are too close to rank with confidence."]}, "run_times": {"this_property": ["HSE06 single point with band energies (30 atoms, 32 k-points, bands at 5 k-points, spin-polarised): 2.0 min on 16 vCPUs (AMD EPYC)."]}}